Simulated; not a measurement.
{"formula": "Ba2PdH4", "space_group": "Pnma", "property": "Seebeck coefficient against doping and temperature", "of": {"carriers": "holes"}, "method": {"name": "Boltzmann equation at a constant relaxation time, on HSE06's bands with spin–orbit coupling, as our own script fitted them to its levels and r²SCAN's", "program": "The DFT code and BoltzTraP2 26.3.1", "known_error": "In our only tests with gaps over 1 eV in r²SCAN, on three oxides and TiCoSb, whose gaps reach 2.2 eV, it fell short of all 14 measured coefficients, typically by a third. Our checks add no k-points between the lines that a note describes, so a value can occasionally be off by several times what they show, above all where many bands cross near an edge, as in a supercell."}, "notes": ["Each mass is that of one parabolic band with as many holes and the same conductivity or Seebeck coefficient.", "The values without an axis are for grains of all orientations side by side.", "While one sign of carrier conducts, the coefficient depends on how the relaxation time changes with energy, and not on its length. The second set of values has scattering in proportion to the density of states, which in doped crystals missed measurements by more, nearly always falling short, and sometimes had the wrong sign.", "The highest power factor is sought among the dopings of 10¹⁷ to 10²¹ per cm³ that give the coefficient the carriers' own sign, and leave the Fermi level within 0.5 eV of the gap.", "Doping only moves the Fermi level in the static crystal's bands, which is crude at 10²¹ per cm³. Phonon drag and polarons are left out, and whether the crystal can be so doped or so heated isn't calculated.", "The remaining notes are on the crystal's structure and ground state.", "The gap in r²SCAN is typically 20 to 30% too narrow, by our tests."], "structure": {"cell": {"a": 8.052, "b": 5.775, "c": 10.183}, "sites": [["Ba", "4c", 0.0131, 0.25, 0.1668], ["Ba", "4c", 0.3539, 0.25, 0.9034], ["Pd", "4c", 0.259, 0.25, 0.5804], ["H", "4c", 0.1715, 0.25, 0.4196], ["H", "4c", 0.4764, 0.25, 0.6112], ["H", "8d", 0.1787, 0.5048, 0.6561]], "relaxed_in": "r²SCAN", "starting_structure": "a calculated one from the Materials Project"}, "values": {"net_doping_per_cm3": [1e+18, 1e+19, 1e+20, 1e+21], "seebeck_coefficient_microvolt_per_K": {"300 K": [641, 444, 255, 95], "600 K": [733, 535, 338, 150], "900 K": [774, 576, 378, 183]}, "seebeck_coefficient_with_scattering_by_density_of_states_microvolt_per_K": {"300 K": [548, 352, 168, 47], "600 K": [665, 467, 272, 103], "900 K": [724, 526, 329, 144]}, "seebeck_coefficient_by_axis_microvolt_per_K": {"a": {"300 K": [648, 450, 260, 97], "600 K": [733, 535, 337, 146], "900 K": [767, 568, 370, 172]}, "b": {"300 K": [618, 421, 231, 70], "600 K": [728, 530, 335, 164], "900 K": [801, 603, 406, 224]}, "c": {"300 K": [645, 447, 258, 103], "600 K": [736, 537, 340, 150], "900 K": [772, 573, 375, 178]}}, "conductivity_over_relaxation_time_1e18_per_ohm_m_s": {"300 K": [0.018, 0.18, 1.7, 14], "600 K": [0.013, 0.13, 1.3, 11], "900 K": [0.01, 0.1, 0.99, 8.8]}, "conductivity_over_relaxation_time_by_axis_1e18_per_ohm_m_s": {"a": {"300 K": [0.029, 0.29, 2.8, 23], "600 K": [0.021, 0.21, 2.1, 18], "900 K": [0.016, 0.16, 1.6, 14]}, "b": {"300 K": [0.01, 0.099, 0.92, 5.8], "600 K": [0.0061, 0.061, 0.59, 4.7], "900 K": [0.005, 0.05, 0.49, 4.5]}, "c": {"300 K": [0.016, 0.16, 1.5, 12], "600 K": [0.012, 0.12, 1.1, 9.9], "900 K": [0.0089, 0.089, 0.88, 7.9]}}, "fermi_level_below_the_valence_band_top_eV": {"300 K": [-0.12, -0.06, 0.0, 0.09], "600 K": [-0.32, -0.2, -0.08, 0.06], "900 K": [-0.53, -0.36, -0.18, 0.02]}, "conductivity_mass_in_electron_masses": {"300 K": [1.6, 1.6, 1.6, 2.1], "600 K": [2.2, 2.2, 2.2, 2.6], "900 K": [2.8, 2.8, 2.8, 3.2]}, "seebeck_mass_in_electron_masses": {"300 K": [3.1, 3.2, 3.3, 3.4], "600 K": [3.2, 3.2, 3.2, 3.1], "900 K": [2.9, 2.9, 2.9, 2.8]}, "highest_power_factor_over_relaxation_time_1e10_W_per_m_K2_s": {"300 K": 15, "600 K": 25, "900 K": 30}, "doping_at_that_power_factor_per_cm3": {"300 K": 4e+20, "600 K": 7e+20, "900 K": 1e+21}, "seebeck_coefficient_at_that_power_factor_microvolt_per_K": {"300 K": 152, "600 K": 177, "900 K": 186}, "gap_of_these_bands_eV": 2.33}, "ground_state": {"method": "r²SCAN", "program": "dft", "energy_above_hull_meV_per_atom": 0, "magnetic_order": "none"}, "notes_on_the_results": {"notes": ["The bands are r²SCAN's, corrected by a fit to HSE06's own levels at 48 k-points. Near the edges the fit misses a point that is left out of it by about 8 meV, on average.", "The bands have a gap of 2.33 eV, against a gap of 1.85 eV in r²SCAN with spin–orbit coupling.", "Within 0.3 eV of their top, the valence bands have maxima at a point near k = (0, 0.15, 0.5) (2 valleys), at a point near k = (0, 0.17, 0.5) (2 valleys, 0.03 eV lower), at a point near k = (0, 0, 0.25) (2 valleys, 0.23 eV lower) and at the zone-boundary point k = (0.5, 0.5, 0.5) (one valley, 0.27 eV lower). Here k is in the reciprocal axes of the conventional cell. Valleys with a barrier of under 15 meV between them count as one. Where two bands cross, the interpolation can make the crossing look like a valley.", "The sums count the calculated bands' states within 1.2 eV of the band edges, with BoltzTraP2's limit on the Fermi function's argument (fd._FD_XMAX) set to 60. For the second set, our script finds the mean squared velocity at each energy in bins of 0.005 meV, on up to eight randomly shifted k-meshes.", "BoltzTraP2 interpolated the bands from 477 k-points that symmetry leaves distinct, and misses further points near the edges by about 1 meV. The crystal's lattice planes lie up to 10.2 Å apart, so each k-point near a band edge was put on a line of 12 across the zone, at right angles to those planes. As a check, the sums were repeated with lines of half as many, and with a Fourier series that is smoother from one line to the next, each time with other random shifts. That changes the given tables of Seebeck coefficients and conductivities by 2% or less, with a coefficient's size taken as at least 86 μV/K and at most 500."]}, "run_times": {"this_property": ["r²SCAN+SOC single point with band energies, 8 runs (28 atoms, 24 k-points): from 16 s (bands at 6 k-points) to 61 s (bands at 68 k-points) on 16 vCPUs (AMD EPYC), summing to 4.3 min.", "Gaussian-process model of a hybrid's correction to the bands, 4 runs: 2 to 4 s each on 4 vCPUs (Intel Xeon), summing to 11 s.", "HSE06+SOC single point with band energies, 6 runs (28 atoms, 12 k-points, light settings): from 53 s to 81 s (both of those: bands at 6 k-points) on 32 vCPUs (AMD EPYC), summing to 7.2 min.", "r²SCAN+SOC single point with band energies, 4 runs (28 atoms, 24 k-points, bands at 75 k-points): 74 s to 2.1 min each on 16 vCPUs (Intel Xeon), summing to 7.0 min.", "BoltzTraP2, band interpolation and Boltzmann transport, 3 runs (28 atoms, 23 bands): from 18 s (477 irreducible k-points) to 23 s (358 irreducible k-points) on 4 vCPUs (Intel Xeon), summing to 64 s.", "BoltzTraP2, band interpolation and search for valleys (28 atoms, 23 bands, 183 irreducible k-points): 5 s on 4 vCPUs (Intel Xeon).", "Together these used 7.0 vCPU-hours."]}}